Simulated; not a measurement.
{"formula": "SrSbO2Cl", "space_group": "Cmcm", "property": "Mössbauer parameters", "of": {"nucleus": "121Sb"}, "method": {"name": "r²SCAN", "program": "dft", "known_error": "In our tests its isomer shifts missed 16 measured ones by 0.5 mm/s on average, and its quadrupole couplings missed 83 measured ones of various elements, three of them Sb's, by 10% in the median."}, "notes": ["The parameters are for atoms at rest. Velocities are for the γ ray of 37.13 keV. The coupling is eQVzz, for the ground level's tabulated quadrupole moment Q of −543 mb (Stone, IAEA, INDC(NDS)-0833, 2021).", "The isomer shift is against InSb, from the density at the nucleus by a straight line that is fitted to the measured shifts of 16 sites. In our tests that line put InSb itself at +0.47 mm/s, and not at zero. How well it ranks similar crystals hasn't been tested.", "Spin–orbit coupling is left out, which can move the gradients at and beside Sb. In our tests it moved some heavy elements' by next to nothing, and Bi's in Bi₂Se₃ by over half.", "The remaining notes are on the crystal's structure and ground state.", "The gap in r²SCAN is typically 20 to 30% too narrow, by our tests."], "structure": {"cell": {"a": 5.672, "b": 12.153, "c": 5.459}, "sites": [["Sr", "4c", 0, 0.1216, 0.25], ["Sb", "4c", 0, 0.4248, 0.25], ["O", "8e", 0.2753, 0, 0], ["Cl", "4c", 0, 0.7563, 0.25]], "relaxed_in": "r²SCAN", "starting_structure": "a calculated one, made by putting other elements into a structure from the Materials Project or the Crystallography Open Database and relaxing it with the learned potential PET-OMat"}, "values": {"sites": {"Sb": {"isomer_shift_mm_per_s": -2.73, "quadrupole_coupling_mm_per_s": 13.49, "Vzz_1e21_V_per_m2": -30.8, "asymmetry": 0.22, "Vzz_axis": "along b"}}}, "ground_state": {"method": "r²SCAN", "program": "dft", "energy_above_hull_meV_per_atom": 0, "magnetic_order": "none"}, "notes_on_the_results": {"notes": ["By Löwdin's projections, Sb's valence shell holds 1.57 s and 1.96 p electrons, of which the p orbital along the axis of Vzz holds 0.89 electrons, and the two across it 0.53 each on average. These counts move charge from anions to cations, so they compare only between sites with like neighbours, and to about 0.03 electron. In our tests such counts followed large changes of a gradient, but not always those of about 10%. In a few test crystals an s electron was worth about −19 mm/s of shift, and a p electron +1."]}, "run_times": {"this_property": ["r²SCAN single point with electric field gradients (10 atoms, 200 k-points): 16 s on 4 vCPUs (Intel Xeon).", "r²SCAN single point (10 atoms, 200 k-points): 30 s on 4 vCPUs (Intel Xeon).", "Together these used 3.1 vCPU-minutes."]}}